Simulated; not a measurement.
{"formula": "CdGaSbS", "space_group": "R3m", "property": "a calculation that gave no result", "of": {"calculation": "a search for hops in a learned potential", "settings": {"ion": "S", "by": "interstitial"}}, "method": {"name": "a search for hops in a learned potential, for the crystal as relaxed in r²SCAN+rVV10", "program": "UPET 0.3.1, and the DFT code"}, "notes": ["The remaining notes are on the crystal's structure and ground state.", "Without spin–orbit coupling, a narrow gap in r²SCAN+rVV10 of a compound of Sb, Te, Hg or Tl can be too wide as well as too narrow.", "With spin–orbit coupling a gap in r²SCAN+rVV10 is usually too narrow, so it needn't be nearer the real one than the gap without."], "structure": {"cell": {"a": 4.239, "c": 20.65}, "sites": [["Cd", "3a", 0, 0, 0], ["Ga", "3a", 0, 0, 0.489], ["Sb", "3a", 0, 0, 0.8655], ["S", "3a", 0, 0, 0.3762]], "relaxed_in": "r²SCAN+rVV10", "starting_structure": "a calculated one, made by putting other elements into a structure from the Materials Project or the Crystallography Open Database and relaxing it with the learned potential PET-OMat"}, "ground_state": {"method": "r²SCAN+rVV10", "program": "dft", "energy_above_hull_meV_per_atom": 14, "magnetic_order": "none"}, "notes_on_the_results": {"notes": ["No barrier is given for interstitial S, since the learned potential PET-MAD lets the extra S bond to another, as a neutral atom would and an ion wouldn't, so it may have missed the ion's own hops. So DFT had no sound path to calculate. The search ran in the learned potential PET-MAD, in a supercell of 64 atoms that repeats every 12.0 Å, with the crystal's lattice held. The interstitial and its saddles were then relaxed again in a cell of 256 atoms (20.6 Å), whose energies are given. The potential has no notion of charge. The interstitial can rest in several forms. Form A is at (0.02, 0.43, 0.60), with 1 Sb at 2.36 Å and 1 Cd at 2.41 Å. Form B, which is as low, is at (0.12, 0.33, 0.60), with 1 Sb at 2.36 Å and 1 Cd at 2.41 Å. Form C, which is 0.22 eV higher, is at (0.01, 0.27, 0.57), with 1 Ga at 2.26 Å and 1 Sb at 2.41 Å. Form D, which is 0.47 eV higher, is a pair of S atoms 2.05 Å apart that share one S site. Energies are counted from the interstitial's lowest form. The interstitial's lowest hops are one from form A to form B, of 1.10 Å, with its saddle at 0.01 eV; one from form B to form D, in which 2 atoms move together, by 2.87 and 0.89 Å, at 0.49 eV; one from form D to form D, of 2.04 Å along a, at 0.49 eV; one from form B to form D, in which 2 atoms move together, by 2.08 and 0.89 Å, at 0.49 eV; one from form D to form D, of 1.12 Å along a, at 0.55 eV. Of 40 candidate hops, 21 were followed to a saddle, and 5 of those proved to be several hops in a row. The search dropped 9 of the 40 beforehand, for lying over about 5 eV halfway or for sliding to another resting place. As the potential relaxes them, without DFT, the hops that it followed to a saddle cross the crystal in the ab plane at 0.55 eV. That figure doesn't count as a value. As the potential relaxes it, a form of the interstitial has equivalent places 0.6 Å apart, which the search counts as one. No saddle was sought for the step between them, so if the path needs that step, the barrier may be higher. Every barrier, place, length and energy here, but the perfect crystal's, comes from structures that the learned potential relaxed and DFT didn't. In the supercell the potential has 0.56 eV for the saddle that limits its own easiest path, and on the same structures, with no atom moved, a second potential, PET-OMat, has 0.50 eV."]}, "run_times": {"this_calculation": ["The learned potential PET-MAD, relaxations and nudged elastic bands for an interstitial's hops, then single points of the smaller cell in PET-OMat (65 atoms, at least 21 paths, minima and saddles relaxed again with 257 atoms): 2.5 h on 16 vCPUs (AMD EPYC)."]}}